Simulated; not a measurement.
{"formula": "SrCaNF", "space_group": "R3m", "property": "large polarons", "method": {"name": "r²SCAN, by Fröhlich's model and Feynman's solution of it, from the band masses, the Born charges and the vibrations at Γ", "program": "dft", "known_error": "In our tests on six simple semiconductors and halides, the electrons' coupling lay within 20% of the value that follows from measurements in five (listed by Devreese, arXiv:cond-mat/0004497) and was half of it in CuCl (whose measured phonon we took from memory), and holes, edges of d or f bands and compounds of Pb, Bi or Po weren't tested."}, "notes": ["Masses are in electron masses, at the polar phonons' energy from each band edge, and α is the Fröhlich coupling. The model leaves out short-range forces, which can trap a carrier whatever its α.", "Here k is in the reciprocal vectors of the cell that is given.", "The remaining notes are on the crystal's structure and ground state.", "The gap in r²SCAN is typically 20 to 30% too narrow, by our tests."], "structure": {"cell": {"a": 3.575, "c": 18.539}, "sites": [["Sr", "3a", 0, 0, 0], ["Ca", "3a", 0, 0, 0.1896], ["N", "3a", 0, 0, 0.5899], ["F", "3a", 0, 0, 0.7687]], "relaxed_in": "r²SCAN", "starting_structure": "a calculated one from the Alexandria database"}, "values": {"electron_frohlich_coupling": 1.88, "electron_polaron_binding_meV": 95, "electron_polaron_mass_m_e": 0.58, "hole_frohlich_coupling": 8.5, "hole_polaron_binding_meV": null, "hole_polaron_mass_m_e": null, "mean_longitudinal_polar_phonon_meV": 49}, "ground_state": {"method": "r²SCAN", "program": "dft", "energy_above_hull_meV_per_atom": 72, "magnetic_order": "none"}, "notes_on_the_results": {"notes": ["ε∞ is 4.27 and ε₀ is 16.6, and 1/ε∞ − 1/ε₀, as a mean over directions, is 0.175. The longitudinal polar modes that screen most lie between 23 and 66 meV.", "Electrons, at Γ: the conductivity mass is 0.40, and α uses ⟨√m⟩² = 0.40. Summed over the polar modes, α is 1.88, and with a mean phonon of 49 meV the length √(ħ/2mω) is 13.9 Å. The polaron is bound by 95.2 meV, and its mass is 0.58.", "Holes, at a point near k = (0.33, 0, 0): the conductivity mass is 5.3, and α uses ⟨√m⟩² = 7.9. Summed over the polar modes, α is 8.50, and with a mean phonon of 49 meV the length √(ħ/2mω) is 3.1 Å. The polaron is bound by 519 meV, and its mass is 570. With the band's anisotropy, the coupling adds to the polaron's mass, to first order, as α = 13.42 would in a round band. By direction and band, the masses run from about 1.7 to 44 or more, so one mass stands for them only roughly. The polaron's binding and mass count as no value, since so strongly coupled a carrier may well trap itself and hop, which a large polaron's model doesn't describe. Many carriers would lie further from the edge than the band was followed, so the conductivity mass and the polaron's mass are rough.", "Each band within 0.12 eV of an edge is calculated out to 0.4 Å⁻¹ from it, and interpolated smoothly between the calculated directions. The conductivity mass is from the carriers' mean squared speed in those bands, by Boltzmann's weights. Their kT is set to two fifths of the phonons' energy, so that a parabolic band's current would be carried at that energy.", "For the coupling and the range of masses, a band is taken as a parabola in each direction, which understates α and the polaron's mass where it flattens further out. Where it doesn't reach the phonons' energy, the parabola is fitted where it comes nearest to that, and is rough. In the coupling, a split-off band counts by its Boltzmann factor at 300 K, or is left out if it's over 0.04 eV away and flat in some direction. A polaron's mass is the conductivity mass times the factor that Feynman's whole solution gives for the ellipsoid that best fits its band."]}, "run_times": {"this_property": ["r²SCAN DFPT Γ-point phonons, permittivity and Born charges with their ground state (4 atoms, 256 k-points, further k-points of its own for the field's response): 29 s on 4 vCPUs (Intel Xeon).", "r²SCAN single point with band energies, 3 runs (4 atoms, 196 k-points): from 7 s (bands at 1 k-point) to 13 s (bands at 197 k-points) on 4 vCPUs (Intel Xeon), summing to 29 s.", "Together these used 3.9 vCPU-minutes."]}}